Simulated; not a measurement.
{"formula": "Sr2MgCu3Sn4", "space_group": "P-4m2", "property": "optical response and colour of a metal", "method": {"name": "r²SCAN", "program": "dft", "known_error": "In our tests on 21 metals, its reflectance near 633 nm missed the measured one by 4 percentage points in the median, but by 19 to 28 in copper, TiN and AuAl₂, and in an earlier test by 38 in VN."}, "notes": ["The spectrum is that of independent particles, without local fields or spin–orbit coupling. The free electrons' damping isn't calculated, but taken as 0.1 eV. The transitions between bands are smeared by 0.1 eV, and their lifetimes, which would smooth peaks and dips, are left out.", "A reflectance is a flat surface's at normal incidence, and the colour is that of its mirror reflection in daylight. They and ε are means over polarisations. The film is free-standing and has that mean ε, and the sunlight is AM1.5G. The sphere is far smaller than the wavelength, and a value for a range is a mean over photon energy. The dip is the lowest clear local minimum from 390 to 750 nm, and its place is only rough.", "r²SCAN puts the filled d bands of Cu too high, so any transitions from them begin too low, in a true metal by some tenths of an eV.", "The lowest plasmon is taken as the first energy at which ε₁ rises through zero with an ε₂ under 2, or under 5 if that zero is sharp. The strongest peak of energy loss can lie far higher. Over 8 eV ε₁ often grazes zero, so the plasmon can be many eV wide, and another zero could have counted. Its energy hasn't been tested against measurement."], "structure": {"cell": {"a": 4.523, "c": 11.391}, "sites": [["Sr", "2g", 0, 0.5, 0.2546], ["Mg", "1a", 0, 0, 0], ["Cu", "1b", 0.5, 0.5, 0], ["Cu", "2g", 0, 0.5, 0.6296], ["Sn", "1c", 0.5, 0.5, 0.5], ["Sn", "1d", 0, 0, 0.5], ["Sn", "2g", 0, 0.5, 0.8571]], "relaxed_in": "r²SCAN", "starting_structure": "a calculated one from the Alexandria database"}, "values": {"unscreened_plasma_energy_of_free_electrons_eV": 4.77, "least_unscreened_plasma_energy_over_polarisations_eV": 3.57, "polarisation_of_plasmon_and_onset": "across c", "lowest_plasmon_eV": 12.28, "interband_onset_eV": null, "reflectance_percent": {"450 nm": 43, "550 nm": 36, "633 nm": 46, "650 nm": 49}, "permittivity_at_633_nm": {"ε1": -1.4, "ε2": 7.9}, "dip_in_reflectance": {"wavelength_nm": 550, "reflectance_percent": 36}, "interband_ε2": {"0.5 eV": 55, "0.75 eV": 25, "1 eV": 18, "1.25 eV": 17, "1.5 eV": 14, "2 eV": 7.6, "3 eV": 15, "5 eV": 5.4}, "plasmonic_quality_−ε1/ε2_at_633_nm": 0.18, "colour_CIELAB": {"L*": 69, "a*": 6, "b*": -5, "C*": 8}, "sunlight_absorbed_by_an_opaque_piece_percent": 42, "daylight_through_a_10_nm_film_percent": 42, "width_of_hyperbolic_range_eV": 0.0, "absorption_of_a_small_sphere_in_water_um2_per_um3": {"400 to 700 nm": 19, "700 to 1350 nm": 8.4}, "mean_interband_ε2_from_800_to_2500_nm": 23}, "ground_state": {"method": "r²SCAN", "program": "dft", "energy_above_hull_meV_per_atom": 36, "magnetic_order": "none"}, "notes_on_the_results": {"notes": ["The free electrons' plasma energy is 4.77 eV (5.3 across c and 3.6 along c). The plasmon is given for light polarised across c, where the crystal conducts best. That polarisation's ε₁ first rises through zero at 2.17 eV, but with an ε₂ of 7.4 that is too damped to count as a plasmon. The lowest zero that is sharp, or has little loss, is the plasmon at 12.28 eV.", "Up to 8 eV, the mean ε₂ of the transitions between bands has a local peak of 15 at 3.0 eV. For light polarised across c, the ε₂ of the transitions between bands is already over 1 at 0.3 eV, the lowest energy that is looked at, so no onset is given. A clear window, in which it stays under 1 just above the plasmon, is looked for only where the plasmon lies under 5 eV.", "At 633 nm, by axis, ε is −4.5 + 8.0i across c and 4.7 + 7.7i along c. Depending on the polarisation, it reflects 54% across c and 31% along c, a contrast of 23 points.", "Between 0.5 and 5 eV, a small sphere of it in water absorbs with its most prominent peak at 2.05 eV, where its cross-section for each volume is 23 μm² per μm³ and ε is −2.5 + 7.5i for the polarisation that absorbs most. By 5 eV that cross-section has risen further, to 100. The sphere's plasmon needs ε₁ near −3.5 and a small ε₂.", "From 1.72 eV to 2.16 eV, ε₁ is negative for one polarisation and positive for another, and that is the widest of several such stretches. But to count as hyperbolic it has to be larger in size than ε₂ in both, and no such range is 0.05 eV wide. Within that stretch it comes nearest at 1.95 eV, where ε is −4.7 + 8.1i across c and 4.5 + 7.6i along c."]}, "run_times": {"this_property": ["r²SCAN single point with independent-particle optics (10 atoms, 256 k-points, 128-point k-mesh for the optics, 149 bands, k·p interpolation between the k-points): 3.0 min on 4 vCPUs (Intel Xeon)."]}}